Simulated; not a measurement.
{"formula": "AlSiSe", "space_group": "R-3m", "property": "band gap under pressure", "method": {"name": "r²SCAN+rVV10, from cells of slightly less and more volume with the shape and atoms relaxed, at 0 K", "program": "dft", "known_error": "In our tests of r²SCAN on nine mostly stiff crystals without moments, the gap's dE/d ln V was on average 1.0 eV from the measured one and its dE/dP 7 meV per GPa, though a soft crystal's error per GPa can be many times that."}, "notes": ["Its molecules, chains or layers are only weakly bound to one another, so the modulus, and any slope per GPa, is rough.", "The remaining notes are on the crystal's structure and ground state.", "The gap in r²SCAN+rVV10 is typically 20 to 30% too narrow, by our tests."], "caution": "Some of these results are doubtful; see the notes after them.", "structure": {"cell": {"a": 3.802, "c": 33.659}, "sites": [["Al", "6c", 0, 0, 0.2508], ["Si", "6c", 0, 0, 0.1787], ["Se", "6c", 0, 0, 0.3831]], "relaxed_in": "r²SCAN+rVV10", "starting_structure": "a calculated one, made by putting other elements into a structure from the Materials Project or the Crystallography Open Database and relaxing it with the learned potential PET-OMat"}, "values": {"gap_slope_with_pressure_meV_per_GPa": -126, "gap_slope_with_log_volume_eV": 4.26, "least_direct_gap_slope_with_log_volume_eV": -0.24, "hydrostatic_bulk_modulus_GPa": 33.7}, "ground_state": {"method": "r²SCAN+rVV10", "program": "dft", "energy_above_hull_meV_per_atom": 0, "band_gap_eV": 1.39, "magnetic_order": "none"}, "notes_on_the_results": {"notes": ["With 2% less and more volume (steps of 0.02 in ln V), and the shape and atoms relaxed, the pressure changes by +0.77 and −0.58 GPa, which is a bulk modulus of 33.7 GPa. Each 1% of volume changes a by 0.16% and c by 0.68%.", "The r²SCAN+rVV10 gap changes by −86 meV when squeezed and by +85 meV when stretched, so dE/d ln V is 4.26 eV and dE/dP is −126.5 meV per GPa.", "The least direct gap changes by +4 meV when squeezed and by −5 meV when stretched, so its dE/d ln V is −0.24 eV and its dE/dP is 7.0 meV per GPa.", "A slope of under 1 eV in the volume is within the method's error, so even its sign is unsure."]}, "run_times": {"this_property": ["r²SCAN+rVV10 relaxation in a fixed cell, 7 runs (6 atoms, 338 k-points): from 6 s (1 step) to 37 s (5 steps) on 16 vCPUs (AMD EPYC), summing to 83 s.", "r²SCAN+rVV10 single point with band energies, 3 runs (6 atoms, 100 k-points, bands at 21 k-points): 6 to 8 s each on 4 vCPUs (AMD EPYC), summing to 21 s.", "Together these used 24 vCPU-minutes."]}}